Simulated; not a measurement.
{"formula": "Ce(CN2)F", "space_group": "Cmcm", "property": "effective masses", "method": {"name": "r²SCAN without spin–orbit coupling or phonons, as the bare bands' conductivity masses, averaged over each edge's carriers at 300 K", "program": "The DFT code and BoltzTraP2 26.3.1"}, "notes": ["A carrier's mass is the harmonic mean over directions.", "The distance to the next band is the least at one k-point, among the states within 0.1 eV of the edge.", "The masses are averaged over magnetic domains.", "The moments are held in their order, which a real crystal may have lost at 300 K. Another order, even of nearly the same energy, can halve or double a heavy mass.", "Values are capped at 50 mₑ. A heavier mass is only rough, and the interpolation's noise can make it far too light.", "The remaining notes are on the crystal's structure and ground state.", "r²SCAN leaves the 4f electron of trivalent Ce at the Fermi level, which can make an insulator a metal. A partly filled 4f shell has several states in r²SCAN, and a calculation can end in one that is up to 0.1 eV per atom above the lowest.", "r²SCAN can choose the wrong magnetic order, or give one to a crystal that really has none."], "caution": "Some of these results are doubtful; see the notes after them.", "structure": {"cell": {"a": 3.789, "b": 8.762, "c": 7.796}, "sites": [["Ce", "4c", 0, 0.2752, 0.25], ["C", "4a", 0, 0, 0], ["N", "8f", 0, 0.131, 0.5533], ["F", "4c", 0, 0.5864, 0.25]], "relaxed_in": "r²SCAN", "starting_structure": "a calculated one from the Open Quantum Materials Database"}, "values": {"electron_mass_mₑ": 33, "electron_masses_by_direction_mₑ": {"along c": 26, "along b": 31, "along a": 49}, "electron_density_of_states_mass_mₑ": 18, "effective_density_of_conduction_states_at_300_K_per_cm3": 2e+21, "distance_to_the_next_conduction_band_of_its_spin_eV": 0.01, "hole_mass_mₑ": "over 50", "hole_masses_by_direction_mₑ": {"along c": "over 50", "along b": "over 50", "along a": "over 50"}, "hole_density_of_states_mass_mₑ": 39, "effective_density_of_valence_states_at_300_K_per_cm3": 6.1e+21, "distance_to_the_next_valence_band_of_its_spin_eV": 0.0}, "ground_state": {"method": "r²SCAN", "program": "dft", "energy_above_hull_meV_per_atom": 0, "magnetic_order": "antiferromagnetic", "kind_of_order_is_decided_in_this_method": false}, "notes_on_the_results": {"notes": ["Holes: 100 mₑ along c, 130 along b and 150 along a, with a harmonic mean of 120. Their density-of-states mass, with all bands and valleys, is 38.8 mₑ. At the edge's own wavevector, the next band of its spin lies 0.07 eV lower. Among the states within 0.1 eV of the edge, that vertical distance falls to zero.", "The gap of these bands, 0.94 eV, is well under HSE06's, 3.53, so their edges may be other states than the real ones, or have other shapes.", "The conduction band may be cerium's 4f, which r²SCAN misplaces.", "The magnetic cell is twice as large as the crystal's primitive cell. That folds the bands, so the next band can be the same one, brought from another wavevector.", "The remaining notes are on the crystal's structure and ground state.", "The magnetic order is undecided, since the lowest states are too close to rank with confidence.", "The gap depends on the order: in r²SCAN and on the same k-points, another state, with a net moment of 1.0 μB per formula unit, has a gap that is 0.17 eV narrower.", "Beside the open 4f shell of trivalent Ce, the gap in r²SCAN usually opens at the 4f levels, and one of this size was typically a third of HSE06's in our tests."], "on_the_method": {"known_error": "We have no test on magnets or on bands as narrow as its electrons' and holes', whose masses depend strongly on the functional, and whose real carriers often hop as small polarons."}}, "run_times": {"this_property": ["r²SCAN single point with band energies, 5 runs (20 atoms, 160 k-points, spin-polarised): from 46 s (bands at 1 k-point) to 95 s (bands at 320 k-points) on 16 vCPUs (Intel Xeon), summing to 5.3 min.", "BoltzTraP2, band interpolation and Boltzmann transport (20 atoms, 18 bands, 129 irreducible k-points): 9 s on 4 vCPUs (Intel Xeon).", "Together these used 85 vCPU-minutes."]}}